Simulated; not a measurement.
{"formula": "Y2(CN2)3", "space_group": "R-3c", "property": "point defect", "of": {"defect": "N vacancy"}, "method": {"name": "DD-RSH-CAM supercell at one k-point, with the atoms held where r²SCAN left them after a search in PBEsol, and corrected for its size", "program": "VASP 6.6.1, with our DFT code for the band gap and the permittivities, and pydefect 0.10.1 for the correction", "known_error": "Seven anion vacancies' levels were 0.2 eV from measured ones on average."}, "notes": ["Charges from +3 to −3 were calculated, in a supercell of 66 atoms whose images lie 10.6 Å apart. There, at one mean-value k-point, away from Γ, VASP relaxed 13 defect structures with PBEsol, and then, with r²SCAN, the best at each charge that the defect held. A relaxation stops, often at its first step in the second functional, once it is predicted to gain under 4 meV more in the first or 8 meV in the second, and that gain is counted. One that runs out of steps may have up to 50 meV left. The size correction (after Kumagai and Oba) uses a static permittivity of 6.0 to 12.7 by axis.", "Each charge's spin was chosen at a k-point that splits degenerate levels, and in PBEsol unless another came close there, so a higher one may be the true one.", "The remaining notes are on the crystal's structure and ground state.", "The gap in r²SCAN is typically 20 to 30% too narrow, by our tests."], "caution": "Some of these results are doubtful; see the notes after them.", "structure": {"cell": {"a": 6.451, "c": 29.738}, "sites": [["Y", "12c", 0, 0, 0.1635], ["C", "18e", 0.2926, 0, 0.25], ["N", "36f", 0.0065, 0.4143, 0.9553]], "relaxed_in": "r²SCAN", "starting_structure": "a calculated one from the Materials Project"}, "values": {"host_band_gap_eV": 6.74, "stable_charges": [1, 0, -1, -2, -3], "transition_levels": [{"charges": "+1/0", "above_valence_band_eV": 5.0, "below_conduction_band_eV": 1.74}, {"charges": "0/-1", "above_valence_band_eV": 5.56, "below_conduction_band_eV": 1.18}, {"charges": "-1/-2", "above_valence_band_eV": 6.14, "below_conduction_band_eV": 0.61}, {"charges": "-2/-3", "above_valence_band_eV": 6.3, "below_conduction_band_eV": 0.45}]}, "ground_state": {"method": "r²SCAN", "program": "our DFT code", "energy_above_hull_meV_per_atom": 7, "magnetic_order": "none"}, "notes_on_the_results": {"notes": ["VASP then ran DD-RSH-CAM on five of the defect's structures and on the perfect cell, with the atoms held. Those are the states that were stable in r²SCAN or might become so, and the hybrid hasn't tested any other charge. The valence-band top is the perfect cell's highest level, moved by r²SCAN's step from its k-point to the true top, and the gap of 6.7 eV is DD-RSH-CAM's by our DFT code. DD-RSH-CAM's share of exact exchange falls from 100% at short range to 28% at long range, which is the inverse of the crystal's electronic permittivity, and is half way between at 0.4 Å.", "As the Fermi level rises through the gap, the defect's charge goes from +1 to 0, then −1, then −2, then −3. (+1/0) lies 5.00 eV above the valence-band top and 1.74 eV below the conduction-band bottom. (0/−1) lies 5.56 eV above the valence-band top and 1.18 eV below the conduction-band bottom. (−1/−2) lies 6.14 eV above the valence-band top and 0.61 eV below the conduction-band bottom. (−2/−3) lies 6.30 eV above the valence-band top and 0.45 eV below the conduction-band bottom.", "Counting from the valence-band top, the study from r²SCAN's energies, in HSE06's gap of 5.2 eV, has (+1/0) at 3.79 eV; (0/−1) at 4.26 eV; (−1/−2) at 4.89 eV; (−2/−3) at 5.07 eV. That puts (+1/0) 1.43 eV, (0/−1) 0.96 eV, (−1/−2) 0.33 eV and (−2/−3) 0.15 eV below HSE06's conduction-band bottom.", "At a charge of +1, its nearest C (at first 1.22 Å away) moves about 0.4 Å inwards. At a charge of 0, with one unpaired electron and 85% of the atoms' spin on two Y, one N and one C, its nearest C (at first 1.22 Å away) moves about 0.2 Å inwards. At a charge of −1, with two unpaired electrons and 80% of the atoms' spin on two Y, one C and one N, its nearest C (at first 1.22 Å away) moves about 0.4 Å inwards. At a charge of −2, with one unpaired electron and 78% of the atoms' spin on two Y, one C and one N, its nearest C (at first 1.22 Å away) moves about 0.25 Å inwards. At a charge of −3, its nearest C (at first 1.22 Å away) moves about 0.15 Å inwards.", "At a charge of +1, DD-RSH-CAM leaves a force of 1.6 eV/Å, net of any in the perfect cell, on an atom, so that state might gain up to some tenths of an eV by relaxing.", "The charge −2 is stable by only 0.08 eV, which is within this method's error, so it may not be stable at all.", "The remaining notes are on the crystal's structure and ground state.", "The crystal lies 7 meV per atom above another structure of this formula, one built by analogy with a form of Tm₂C₃N₆, in space group C2/m."]}, "run_times": {"this_property": ["Our DFT code, r²SCAN DFPT permittivity and Born charges with their ground state (22 atoms, 36 k-points, further k-points of its own for the field's response): 16 s on 16 vCPUs (AMD EPYC).", "Our DFT code, RPA@r²SCAN dielectric matrix at one q-point with its ground state (22 atoms, 4 k-points, 1,491 empty bands, 150 eV screening cutoff): 36 s on 16 vCPUs (AMD EPYC).", "Our DFT code, DD-RSH-CAM single point (22 atoms, 25 k-points): 44 s on 16 vCPUs (AMD EPYC).", "Our DFT code, DD-RSH-CAM's screened stand-in single point with band energies (22 atoms, 25 k-points, bands at 4 k-points): 71 s on 16 vCPUs (AMD EPYC).", "Our DFT code, r²SCAN single point (22 atoms, 36 k-points): 7 s on 4 vCPUs (AMD EPYC).", "Our DFT code, HSE06 single point with band energies (22 atoms, 25 k-points, bands at 4 k-points): 77 s on 16 vCPUs (AMD EPYC).", "Our DFT code, r²SCAN single point with band energies (22 atoms, 64 k-points, bands at 4 k-points): 10 s on 4 vCPUs (AMD EPYC).", "Our DFT code, r²SCAN DFPT Γ-point phonons, permittivity and Born charges with their ground state (22 atoms, 36 k-points, further k-points of its own for the field's response): 47 s on 16 vCPUs (Intel Xeon).", "pydefect, finite-size charge corrections, 18 runs: 2 to 3 s each on 4 vCPUs, summing to 47 s.", "Its runs, timed or not, include those on the perfect crystal, and the semilocal search for the defect's structures."]}}